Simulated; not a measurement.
{"series": "dissociative adsorption, as the top layers change (reaction: Si₂H₆(g) → Si₂H₅* + H*; crystal: Ge; face: (001)-2×1; cover of the other sites: none; site: the two atoms of one dimer)", "what_changes": "the top layers", "about": "These values are gathered from the members' own records, and the series may have further members that aren't given here. A pair of members is compared in the methods that have both. The methods disagree on it if two put it in opposite orders, each by more than any stated margin, and it's otherwise too close to tell if one is within that margin. Signs are counted likewise. A percentage is null where the mean size is within the margin. Agreement between methods doesn't show that they're right.", "quantities": [{"quantity": "the barrier from the lowest earlier minimum on the surface to the saddle, in eV", "methods_and_checks": ["Plane-wave PAW DFT on slabs in the DFT code, with no zero-point terms. A learned potential proposed the structures, r²SCAN+rVV10 converged them, and any other method is a single point on those. This sort of step missed our check against measurements. Against 3 measured activation energies of hydrides' and HCl's sticking on Si(001) and Ge(001), with zero-point terms added and the lowest of our mechanisms for each, r²SCAN+rVV10 was off by 0.33 eV on average (98% of their mean size), and too low in each. On the same structures the error was 0.26 eV (77%) in HSE06-D3(BJ), 0.21 eV (62%) in rev-vdW-DF2, 0.19 eV (57%) in RPBE. An apparent activation energy of sticking is only a rough measure of the saddle's energy from the gas. RPBE has no dispersion term, so can put a state that dispersion binds, as it does a large adsorbed molecule, far too high. The methods' agreement is therefore also counted without it."], "members": [{"member": "the crystal's own, at the two atoms of one dimer (bare Ge and bare Ge)", "r²SCAN+rVV10": 0.49, "HSE06-D3(BJ)": 0.63, "rev-vdW-DF2": 0.57, "RPBE": 0.33}, {"member": "with its top layer of Si, at the two atoms of one dimer (bare Si and bare Si)", "r²SCAN+rVV10": 0.19, "HSE06-D3(BJ)": 0.23, "rev-vdW-DF2": 0.28, "RPBE": 0.18}], "agreement": {"margin": 0.03, "all methods but RPBE": {"on_each_member's_sign": {"agree": 2, "disagree": 0}, "on_each_pair's_order": {"agree": 1, "disagree": 0}}, "all methods": {"on_each_member's_sign": {"agree": 2, "disagree": 0}, "on_each_pair's_order": {"agree": 1, "disagree": 0}}, "HSE06-D3(BJ) against r²SCAN+rVV10": {"on_each_member's_sign": {"agree": 2, "disagree": 0}, "on_each_pair's_order": {"agree": 1, "disagree": 0}, "mean_difference": 0.09, "mean_absolute_difference_as_percent_of_the_mean_size": 26.5, "mean_absolute_difference_in_changes_between_members_as_percent_of_their_mean_size": 33.3}, "rev-vdW-DF2 against r²SCAN+rVV10": {"on_each_member's_sign": {"agree": 2, "disagree": 0}, "on_each_pair's_order": {"agree": 1, "disagree": 0}, "mean_difference": 0.085, "mean_absolute_difference_as_percent_of_the_mean_size": 25.0, "mean_absolute_difference_in_changes_between_members_as_percent_of_their_mean_size": 3.3}, "RPBE against r²SCAN+rVV10": {"on_each_member's_sign": {"agree": 2, "disagree": 0}, "on_each_pair's_order": {"agree": 1, "disagree": 0}, "mean_difference": -0.085, "mean_absolute_difference_as_percent_of_the_mean_size": 25.0, "mean_absolute_difference_in_changes_between_members_as_percent_of_their_mean_size": 50.0}}}, {"quantity": "the largest rise on the whole way from the reactants to the products, any desorption included, in eV", "methods_and_checks": ["Plane-wave PAW DFT on slabs in the DFT code, with no zero-point terms. A learned potential proposed the structures, r²SCAN+rVV10 converged them, and any other method is a single point on those. This sort of step missed our check against measurements. Against 3 measured activation energies of hydrides' and HCl's sticking on Si(001) and Ge(001), with zero-point terms added and the lowest of our mechanisms for each, r²SCAN+rVV10 was off by 0.33 eV on average (98% of their mean size), and too low in each. On the same structures the error was 0.26 eV (77%) in HSE06-D3(BJ), 0.21 eV (62%) in rev-vdW-DF2, 0.19 eV (57%) in RPBE. An apparent activation energy of sticking is only a rough measure of the saddle's energy from the gas. RPBE has no dispersion term, so can put a state that dispersion binds, as it does a large adsorbed molecule, far too high. The methods' agreement is therefore also counted without it."], "members": [{"member": "the crystal's own, at the two atoms of one dimer (bare Ge and bare Ge)", "r²SCAN+rVV10": 0.49, "HSE06-D3(BJ)": 0.63, "rev-vdW-DF2": 0.57, "RPBE": 0.72}, {"member": "with its top layer of Si, at the two atoms of one dimer (bare Si and bare Si)", "r²SCAN+rVV10": 0.19, "HSE06-D3(BJ)": 0.23, "rev-vdW-DF2": 0.28, "RPBE": 0.36}], "agreement": {"margin": 0.03, "all methods but RPBE": {"on_each_member's_sign": {"agree": 2, "disagree": 0}, "on_each_pair's_order": {"agree": 1, "disagree": 0}}, "all methods": {"on_each_member's_sign": {"agree": 2, "disagree": 0}, "on_each_pair's_order": {"agree": 1, "disagree": 0}}, "HSE06-D3(BJ) against r²SCAN+rVV10": {"on_each_member's_sign": {"agree": 2, "disagree": 0}, "on_each_pair's_order": {"agree": 1, "disagree": 0}, "mean_difference": 0.09, "mean_absolute_difference_as_percent_of_the_mean_size": 26.5, "mean_absolute_difference_in_changes_between_members_as_percent_of_their_mean_size": 33.3}, "rev-vdW-DF2 against r²SCAN+rVV10": {"on_each_member's_sign": {"agree": 2, "disagree": 0}, "on_each_pair's_order": {"agree": 1, "disagree": 0}, "mean_difference": 0.085, "mean_absolute_difference_as_percent_of_the_mean_size": 25.0, "mean_absolute_difference_in_changes_between_members_as_percent_of_their_mean_size": 3.3}, "RPBE against r²SCAN+rVV10": {"on_each_member's_sign": {"agree": 2, "disagree": 0}, "on_each_pair's_order": {"agree": 1, "disagree": 0}, "mean_difference": 0.2, "mean_absolute_difference_as_percent_of_the_mean_size": 58.8, "mean_absolute_difference_in_changes_between_members_as_percent_of_their_mean_size": 20.0}}}, {"quantity": "the saddle's energy from the gas, in eV", "methods_and_checks": ["Plane-wave PAW DFT on slabs in the DFT code, with no zero-point terms. A learned potential proposed the structures, r²SCAN+rVV10 converged them, and any other method is a single point on those. This sort of step missed our check against measurements. Against 3 measured activation energies of hydrides' and HCl's sticking on Si(001) and Ge(001), with zero-point terms added and the lowest of our mechanisms for each, r²SCAN+rVV10 was off by 0.33 eV on average (98% of their mean size), and too low in each. On the same structures the error was 0.26 eV (77%) in HSE06-D3(BJ), 0.21 eV (62%) in rev-vdW-DF2, 0.19 eV (57%) in RPBE. An apparent activation energy of sticking is only a rough measure of the saddle's energy from the gas. RPBE has no dispersion term, so can put a state that dispersion binds, as it does a large adsorbed molecule, far too high. The methods' agreement is therefore also counted without it."], "members": [{"member": "the crystal's own, at the two atoms of one dimer (bare Ge and bare Ge)", "r²SCAN+rVV10": -0.06, "HSE06-D3(BJ)": -0.13, "rev-vdW-DF2": 0.14, "RPBE": 0.72}, {"member": "with its top layer of Si, at the two atoms of one dimer (bare Si and bare Si)", "r²SCAN+rVV10": -0.42, "HSE06-D3(BJ)": -0.57, "rev-vdW-DF2": -0.26, "RPBE": 0.36}], "agreement": {"margin": 0.03, "all methods but RPBE": {"on_each_member's_sign": {"agree": 1, "disagree": 1}, "on_each_pair's_order": {"agree": 1, "disagree": 0}}, "all methods": {"on_each_member's_sign": {"agree": 0, "disagree": 2}, "on_each_pair's_order": {"agree": 1, "disagree": 0}}, "HSE06-D3(BJ) against r²SCAN+rVV10": {"on_each_member's_sign": {"agree": 2, "disagree": 0}, "on_each_pair's_order": {"agree": 1, "disagree": 0}, "mean_difference": -0.11, "mean_absolute_difference_as_percent_of_the_mean_size": 45.8, "mean_absolute_difference_in_changes_between_members_as_percent_of_their_mean_size": 22.2}, "rev-vdW-DF2 against r²SCAN+rVV10": {"on_each_member's_sign": {"agree": 1, "disagree": 1}, "on_each_pair's_order": {"agree": 1, "disagree": 0}, "mean_difference": 0.18, "mean_absolute_difference_as_percent_of_the_mean_size": 75.0, "mean_absolute_difference_in_changes_between_members_as_percent_of_their_mean_size": 11.1}, "RPBE against r²SCAN+rVV10": {"on_each_member's_sign": {"agree": 0, "disagree": 2}, "on_each_pair's_order": {"agree": 1, "disagree": 0}, "mean_difference": 0.78, "mean_absolute_difference_as_percent_of_the_mean_size": 325.0, "mean_absolute_difference_in_changes_between_members_as_percent_of_their_mean_size": 0.0}}}, {"quantity": "the adsorption energy, in eV", "methods_and_checks": ["Plane-wave PAW DFT on slabs in the DFT code, with no zero-point terms. A learned potential proposed the structures, r²SCAN+rVV10 converged them, and any other method is a single point on those. This sort of step missed our check against measurements. Against 3 measured activation energies of hydrides' and HCl's sticking on Si(001) and Ge(001), with zero-point terms added and the lowest of our mechanisms for each, r²SCAN+rVV10 was off by 0.33 eV on average (98% of their mean size), and too low in each. On the same structures the error was 0.26 eV (77%) in HSE06-D3(BJ), 0.21 eV (62%) in rev-vdW-DF2, 0.19 eV (57%) in RPBE. An apparent activation energy of sticking is only a rough measure of the saddle's energy from the gas. RPBE has no dispersion term, so can put a state that dispersion binds, as it does a large adsorbed molecule, far too high. The methods' agreement is therefore also counted without it."], "members": [{"member": "the crystal's own, at the two atoms of one dimer (bare Ge and bare Ge)", "r²SCAN+rVV10": -0.54, "HSE06-D3(BJ)": -0.75, "rev-vdW-DF2": -0.43, "RPBE": 0.39}, {"member": "with its top layer of Si, at the two atoms of one dimer (bare Si and bare Si)", "r²SCAN+rVV10": -0.6, "HSE06-D3(BJ)": -0.79, "rev-vdW-DF2": -0.54, "RPBE": 0.18}], "agreement": {"margin": 0.03, "all methods but RPBE": {"on_each_member's_sign": {"agree": 2, "disagree": 0}, "on_each_pair's_order": {"agree": 1, "disagree": 0}}, "all methods": {"on_each_member's_sign": {"agree": 0, "disagree": 2}, "on_each_pair's_order": {"agree": 1, "disagree": 0}}, "HSE06-D3(BJ) against r²SCAN+rVV10": {"on_each_member's_sign": {"agree": 2, "disagree": 0}, "on_each_pair's_order": {"agree": 1, "disagree": 0}, "mean_difference": -0.2, "mean_absolute_difference_as_percent_of_the_mean_size": 35.1, "mean_absolute_difference_in_changes_between_members_as_percent_of_their_mean_size": 33.3}, "rev-vdW-DF2 against r²SCAN+rVV10": {"on_each_member's_sign": {"agree": 2, "disagree": 0}, "on_each_pair's_order": {"agree": 1, "disagree": 0}, "mean_difference": 0.085, "mean_absolute_difference_as_percent_of_the_mean_size": 14.9, "mean_absolute_difference_in_changes_between_members_as_percent_of_their_mean_size": 83.3}, "RPBE against r²SCAN+rVV10": {"on_each_member's_sign": {"agree": 0, "disagree": 2}, "on_each_pair's_order": {"agree": 1, "disagree": 0}, "mean_difference": 0.855, "mean_absolute_difference_as_percent_of_the_mean_size": 150.0, "mean_absolute_difference_in_changes_between_members_as_percent_of_their_mean_size": 250.0}}}, {"quantity": "the reaction energy, in eV", "methods_and_checks": ["Plane-wave PAW DFT on slabs in the DFT code, with no zero-point terms. A learned potential proposed the structures, r²SCAN+rVV10 converged them, and any other method is a single point on those. This sort of step missed our check against measurements. Against 3 measured activation energies of hydrides' and HCl's sticking on Si(001) and Ge(001), with zero-point terms added and the lowest of our mechanisms for each, r²SCAN+rVV10 was off by 0.33 eV on average (98% of their mean size), and too low in each. On the same structures the error was 0.26 eV (77%) in HSE06-D3(BJ), 0.21 eV (62%) in rev-vdW-DF2, 0.19 eV (57%) in RPBE. An apparent activation energy of sticking is only a rough measure of the saddle's energy from the gas. RPBE has no dispersion term, so can put a state that dispersion binds, as it does a large adsorbed molecule, far too high. The methods' agreement is therefore also counted without it."], "members": [{"member": "the crystal's own, at the two atoms of one dimer (bare Ge and bare Ge)", "r²SCAN+rVV10": -1.79, "HSE06-D3(BJ)": -1.95, "rev-vdW-DF2": -1.41, "RPBE": -0.78}, {"member": "with its top layer of Si, at the two atoms of one dimer (bare Si and bare Si)", "r²SCAN+rVV10": -2.53, "HSE06-D3(BJ)": -2.64, "rev-vdW-DF2": -2.18, "RPBE": -1.52}], "agreement": {"margin": 0.03, "all methods but RPBE": {"on_each_member's_sign": {"agree": 2, "disagree": 0}, "on_each_pair's_order": {"agree": 1, "disagree": 0}}, "all methods": {"on_each_member's_sign": {"agree": 2, "disagree": 0}, "on_each_pair's_order": {"agree": 1, "disagree": 0}}, "HSE06-D3(BJ) against r²SCAN+rVV10": {"on_each_member's_sign": {"agree": 2, "disagree": 0}, "on_each_pair's_order": {"agree": 1, "disagree": 0}, "mean_difference": -0.135, "mean_absolute_difference_as_percent_of_the_mean_size": 6.3, "mean_absolute_difference_in_changes_between_members_as_percent_of_their_mean_size": 6.8}, "rev-vdW-DF2 against r²SCAN+rVV10": {"on_each_member's_sign": {"agree": 2, "disagree": 0}, "on_each_pair's_order": {"agree": 1, "disagree": 0}, "mean_difference": 0.365, "mean_absolute_difference_as_percent_of_the_mean_size": 16.9, "mean_absolute_difference_in_changes_between_members_as_percent_of_their_mean_size": 4.1}, "RPBE against r²SCAN+rVV10": {"on_each_member's_sign": {"agree": 2, "disagree": 0}, "on_each_pair's_order": {"agree": 1, "disagree": 0}, "mean_difference": 1.01, "mean_absolute_difference_as_percent_of_the_mean_size": 46.8, "mean_absolute_difference_in_changes_between_members_as_percent_of_their_mean_size": 0.0}}}]}